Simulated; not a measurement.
{"formula": "NaRu(CO3)2", "space_group": "R-3", "property": "altermagnetism and spin splitting", "method": {"name": "r²SCAN", "program": "dft", "known_error": "Its classing of a given order agreed with a second analysis for all 137 antiferromagnets in our tests, so it is as sure as the calculated order and structure."}, "notes": ["These values belong to the calculated collinear order, which may well not be the real one, and another order would have others.", "The remaining notes are on the crystal's structure and ground state.", "r²SCAN can choose the wrong magnetic order, or give one to a crystal that really has none."], "caution": "The crystal's structure or ground state is in some doubt; see the notes after the results.", "values": {"is_altermagnet": false, "largest_spin_moment_within_a_sphere_μB": 0.64}, "structure": {"cell": {"a": 4.751, "c": 15.96}, "sites": [["Na", "3a", 0, 0, 0], ["Ru", "3b", 0, 0, 0.5], ["C", "6c", 0, 0, 0.2379], ["O", "18f", 0.0157, 0.2781, 0.2391]], "relaxed_in": "r²SCAN", "starting_structure": "a calculated one from the Alexandria database"}, "ground_state": {"method": "r²SCAN", "program": "dft", "energy_above_hull_meV_per_atom": 1, "magnetic_order": "antiferromagnetic"}, "notes_on_the_results": {"notes": ["In the calculated order, spins are opposed in 2/3 of the Ru–Ru pairs at 4.75 Å and in 2/3 at 5.99 Å. The real crystal's pattern can be another.", "It isn't an altermagnet, since a translation takes one spin's atoms to the other's, which makes the two spins' bands the same at every k-point. None of the orders that were searched is one.", "The remaining notes are on the crystal's structure and ground state.", "Without a U, the gap in r²SCAN of a compound with moments on an open d shell can be several times too narrow.", "The ground state leaves out spin–orbit coupling, which is strong on Ru, and can change or remove the moments, and with them the order and any gap."]}}